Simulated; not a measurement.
{"formula": "Co2Se2ICl", "space_group": "Pmm2", "property": "Bader charges", "method": {"name": "r²SCAN+rVV10, with Bader's analysis of the density", "program": "our DFT code", "known_error": "In our tests on over 100 crystals, our DFT code's and VASP's mean charges of an element differed by 0.01 e in the median, and by about 0.3 e at most, in perchlorates, where our DFT code's match a calculation with all the electrons."}, "notes": ["Sites are numbered by element in the order of the structure's list, and are given only where an element's atoms differ by 0.05 e or more.", "A Bader charge is not an oxidation state: in a salt it's usually smaller, and in an alloy it also counts how the atoms share the space.", "Our own script averages the atoms' charges, and gives any maximum of the density on a bond between two like atoms of a non-metal or metalloid to those atoms.", "Electrons between the atoms, as in an electride, count as an atom's unless the density has a maximum there.", "The values leave out spin–orbit coupling.", "The remaining notes are on the crystal's structure and ground state.", "Without a U, r²SCAN+rVV10 can turn an insulating oxide or halide with moments into a metal."], "caution": "The crystal's structure or ground state is in some doubt; see the notes after the results.", "values": {"mean_charges_e": {"Co": 0.65, "Se": -0.3, "I": -0.17, "Cl": -0.54}, "charges_of_unlike_sites_e": {"Co1": 0.75, "Co2": 0.56}, "mean_basin_volumes_Å3": {"Co": 10.4, "Se": 21.6, "I": 37.7, "Cl": 26.9}}, "structure": {"cell": {"a": 3.504, "b": 4.698, "c": 7.807}, "sites": [["Co", "1a", 0, 0, 0], ["Co", "1d", 0.5, 0.5, 0.2663], ["Se", "1b", 0, 0.5, 0.0653], ["Se", "1c", 0.5, 0, 0.2004], ["I", "1b", 0, 0.5, 0.5024], ["Cl", "1c", 0.5, 0, 0.8066]], "relaxed_in": "r²SCAN+rVV10", "starting_structure": "a calculated one, made by putting other elements into a structure from the Materials Project or the Crystallography Open Database and relaxing it with the learned potential PET-OMat"}, "ground_state": {"method": "r²SCAN+rVV10", "program": "our DFT code", "energy_above_hull_meV_per_atom": 107, "magnetic_order": "antiferromagnetic", "kind_of_order_is_decided_in_this_method": false}, "notes_on_the_results": {"notes": ["The remaining notes are on the crystal's structure and ground state.", "The magnetic order is undecided, since the lowest states are too close to rank with confidence. DFT often gives a metal weak moments that the real one lacks, so this one's may not be real."]}, "run_times": {"this_property": ["Our DFT code, r²SCAN+rVV10 single point with Bader charges (24 atoms, 180 k-points, spin-polarised): 85 s on 16 vCPUs (AMD EPYC)."]}}